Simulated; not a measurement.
{"material": "amorphous SiO₂/largely crystalline HfO₂ with an oxide layer of 50% Ac and 50% Hg", "family": "dipole layers between amorphous silica and largely crystalline hafnia", "design": {"dopant": "Hg", "codopant": "Ac", "share": 50}, "added_cations_1e14_per_cm2": {"Ac": 3.63, "Hg": 3.63}, "method": "Learned potentials made this structure. NEP89 quenched the two films, and PET-MAD relaxed them, and then, with every mass set to 25 u, melted the middle of the stack at 5000 K, held it at 3200 K for 4.5 ps, cooled it to 1400 K in 9 ps and then to 100 K, and relaxed it. r²SCAN at 500 eV (PAW, Γ point, dipole correction) then relaxed it for up to 12 steps, towards 0.12 eV/Å. Atoms tagged 0 stayed where the potentials put them, and those tagged 2 moved as one body. The undoped stacks' and crystalline oxides' values were calculated beforehand in the DFT code, with the same PAW files. A threshold shift is the vacuum step of a blank, which is the same stack with a layer of HfO₂, less this stack's.", "check_against_measurements": "This method missed its check: for six elements, differences between mean shifts were 0.32 V off, where 0.25 was allowed and predicting no change gives 0.44. That supports a large change's direction, and not its size. The other quantities are unchecked. No measured shift was compared for Ac. No measured shift was compared for Hg.", "limits": "There is no silicon channel, gate metal or fixed charge, and the layer was put at the interface by hand. The potentials have no explicit long-range electrostatics. PET-MAD's energies favour large dipoles more than r²SCAN's do, so it probably exaggerates differences between layers. The slab's free faces can set its gap. The melt's height is fixed by an assumed volume for each oxide, which the added thickness mostly repeats.", "note": "This is one small glass. Its step scatters from glass to glass by 0.6 to 1.2 V, depending on the layer, so only the mean of many is a prediction. A state's shares are as the DFT code divides it among the atoms, and another division would give other shares.", "zero_of_the_shifts": "The blank only adds HfO₂ to HfO₂, which should shift nothing, yet its vacuum step lies 0.26 ± 0.05 V from that of the stack with no layer, for an unknown cause. So the zero of these shifts is unsure by about that much, and those from the blank were mostly more negative than the measured ones.", "left_out_of_the_mean_because": "the gap was under 0.2 eV", "r2SCAN": {"vacuum_step_hafnia_less_silica_eV": -1.291, "slab_gap_eV": 0.008, "highest_filled_state_shares": {"O": 0.97, "Si": 0.03, "Hf": 0.0, "Ac": 0.0, "Hg": 0.0}, "lowest_empty_state_shares": {"O": 0.93, "Si": 0.01, "Hf": 0.02, "Ac": 0.02, "Hg": 0.02}, "threshold_shift_V": 0.323, "largest_force_left_eV_per_angstrom": 0.078, "dopants": {"Ac": {"effective_coordination_number": 5.94, "oxygen_bond_angstrom": 2.544, "share_of_its_oxygens_on_Si": 0.42, "share_of_its_oxygens_on_Hf": 0.58}, "Hg": {"effective_coordination_number": 1.93, "oxygen_bond_angstrom": 2.12, "share_of_its_oxygens_on_Si": 0.38, "share_of_its_oxygens_on_Hf": 0.62}}, "Si_O_Si_bridges": 44, "oxygens_on_one_Si": 8, "O_O_bonds": 0}, "structure_from_the_learned_potentials": {"cell_angstrom": [10.5, 10.5, 29.0], "elements": "O O O Si O O Si O O Si Si Si O O Si Si O Si O Si O Si Si Si O O Si O Si O O O Si Si O O Si O O Si O O Si O O O O O O O O O O Si O Si Si O O Si O O O O O O O O Si O O O O Hf Hf O O O O O O O O Hf Hf O O Hf O O O Hf O O O O Hf Hf O O O O Hf O Hf O O O Hf O Hf Hf O O O O O Hf Hf Hf O O O Hf Hf O O Hf O Hf O O O Hf O Hf O O O O Hf O Hf O O O Ac O Hg O Hg O O Ac Hg O O O Hg Ac O Ac", "tags": "011011110011110001000010000011011101011110111101000011001110011110001010212112212221211212111111112222111222212212111221122122111222221121122211111111111111111111", "positions_angstrom": [[9.99, 1.163, 5.234], [6.935, 1.342, 10.727], [2.713, 5.42, 13.528], [6.334, 0.602, 7.024], [10.088, 8.168, 9.206], [9.942, 5.073, 12.077], [2.05, 3.881, 13.822], [0.327, 9.578, 11.144], [8.33, 4.993, 7.726], [7.31, 4.896, 8.99], [0.039, 1.874, 9.191], [4.27, 9.262, 9.457], [8.171, 9.49, 10.528], [0.022, 3.138, 10.198], [10.016, 8.405, 7.614], [2.273, 7.023, 6.844], [2.165, 5.665, 5.946], [9.407, 6.401, 12.895], [5.89, 4.426, 8.31], [10.462, 2.546, 6.023], [2.137, 4.033, 8.015], [7.879, 7.685, 5.8], [5.281, 5.162, 10.745], [8.198, 4.75, 6.11], [9.816, 9.944, 7.114], [5.176, 10.099, 6.472], [4.969, 8.501, 6.694], [7.59, 0.715, 6.005], [7.129, 2.907, 11.094], [6.605, 5.914, 10.062], [8.616, 7.689, 7.238], [5.713, 3.678, 11.248], [0.564, 4.22, 11.264], [9.574, 8.679, 10.659], [2.608, 6.528, 8.369], [7.908, 3.68, 9.884], [9.007, 10.452, 5.788], [1.412, 5.253, 10.341], [3.922, 4.96, 9.919], [7.777, 0.359, 9.752], [2.608, 10.352, 11.855], [3.49, 7.952, 6.249], [3.942, 6.473, 13.195], [9.275, 7.549, 11.758], [9.181, 1.067, 9.452], [4.398, 10.016, 13.735], [8.546, 9.016, 5.037], [1.514, 3.435, 12.333], [6.987, 0.029, 8.389], [0.841, 7.789, 6.893], [8.214, 6.169, 5.267], [1.482, 3.083, 5.662], [2.587, 9.125, 9.542], [3.817, 9.377, 12.381], [6.249, 7.796, 5.956], [5.566, 3.624, 6.911], [2.517, 5.151, 9.172], [3.17, 7.888, 12.872], [1.311, 0.958, 9.626], [2.477, 4.132, 6.43], [10.492, 2.224, 7.606], [0.729, 4.003, 14.766], [4.712, 8.961, 11.05], [4.514, 0.285, 9.104], [4.933, 6.052, 12.032], [5.664, 2.043, 7.224], [4.088, 3.887, 6.283], [4.992, 8.235, 8.282], [1.722, 10.146, 10.496], [6.736, 4.058, 5.863], [8.017, 6.093, 13.742], [9.41, 3.754, 5.68], [3.775, 0.413, 21.949], [9.286, 0.442, 19.771], [2.363, 5.67, 22.434], [5.393, 7.389, 18.252], [2.654, 9.276, 20.293], [8.983, 2.171, 23.914], [8.985, 9.167, 23.915], [2.794, 5.66, 16.642], [1.248, 0.42, 22.149], [6.499, 3.921, 22.149], [0.926, 9.171, 23.961], [6.664, 5.725, 18.573], [10.279, 0.419, 23.541], [5.473, 4.01, 18.283], [1.812, 1.877, 16.515], [2.364, 9.169, 22.435], [5.168, 5.702, 20.092], [8.984, 5.671, 23.916], [10.431, 2.194, 20.064], [9.337, 3.908, 19.769], [7.906, 2.133, 20.237], [6.632, 9.162, 16.336], [7.897, 5.614, 20.29], [2.049, 9.411, 16.446], [3.98, 7.394, 19.821], [6.58, 2.175, 18.426], [9.027, 7.414, 21.957], [3.734, 9.167, 23.907], [9.027, 0.415, 21.958], [0.925, 2.17, 23.962], [1.593, 9.404, 18.44], [8.039, 3.858, 18.236], [1.591, 5.526, 18.291], [6.5, 0.422, 22.149], [3.774, 3.917, 21.951], [1.246, 3.92, 22.146], [5.027, 7.42, 23.536], [10.418, 5.757, 19.745], [7.615, 9.171, 22.442], [2.362, 2.171, 22.434], [7.889, 9.225, 20.271], [6.173, 2.17, 23.962], [2.644, 5.6, 20.235], [5.218, 2.175, 19.985], [10.416, 8.976, 19.632], [5.026, 0.419, 23.535], [10.279, 3.919, 23.54], [1.452, 2.186, 18.593], [2.66, 2.161, 20.343], [1.248, 7.419, 22.148], [6.5, 7.421, 22.151], [4.089, 3.933, 19.881], [5.027, 3.919, 23.535], [6.174, 5.669, 23.963], [5.453, 0.317, 18.257], [6.595, 9.094, 18.545], [7.987, 7.424, 18.353], [7.614, 2.171, 22.441], [3.732, 2.168, 23.905], [3.734, 5.671, 23.906], [0.927, 5.668, 23.961], [10.279, 7.419, 23.54], [2.826, 3.755, 18.338], [9.255, 7.378, 19.884], [3.776, 7.415, 21.95], [2.86, 0.52, 18.384], [2.409, 7.5, 18.498], [9.024, 3.918, 21.958], [7.614, 5.67, 22.443], [6.173, 9.172, 23.962], [4.15, 0.403, 19.903], [0.243, 6.488, 17.03], [6.016, 2.119, 16.397], [6.9, 5.575, 16.515], [4.703, 4.492, 15.936], [7.941, 3.074, 12.473], [6.998, 7.517, 15.05], [3.277, 3.013, 14.439], [8.685, 1.785, 13.775], [5.181, 9.099, 20.08], [7.969, 0.457, 18.224], [9.322, 5.036, 15.936], [0.099, 1.47, 15.575], [10.397, 6.79, 14.11], [0.23, 0.497, 18.266], [4.714, 6.607, 14.598], [7.834, 0.412, 15.885], [1.85, 7.353, 15.313], [0.24, 3.842, 18.104], [3.852, 0.677, 15.798]]}, "structure_after_r2SCAN": {"cell_angstrom": [10.5, 10.5, 29.0], "elements": "O O O Si O O Si O O Si Si Si O O Si Si O Si O Si O Si Si Si O O Si O Si O O O Si Si O O Si O O Si O O Si O O O O O O O O O O Si O Si Si O O Si O O O O O O O O Si O O O O Hf Hf O O O O O O O O Hf Hf O O Hf O O O Hf O O O O Hf Hf O O O O Hf O Hf O O O Hf O Hf Hf O O O O O Hf Hf Hf O O O Hf Hf O O Hf O Hf O O O Hf O Hf O O O O Hf O Hf O O O Ac O Hg O Hg O O Ac Hg O O O Hg Ac O Ac", "tags": "011011110011110001000010000011011101011110111101000011001110011110001010212112212221211212111111112222111222212212111221122122111222221121122211111111111111111111", "positions_angstrom": [[9.99, 1.163, 5.234], [6.938, 1.349, 10.706], [2.847, 5.442, 13.4], [6.334, 0.602, 7.024], [10.133, 8.203, 9.195], [9.978, 4.988, 12.056], [2.222, 3.895, 13.7], [0.38, 9.591, 11.153], [8.33, 4.993, 7.726], [7.31, 4.896, 8.99], [0.053, 1.854, 9.172], [4.287, 9.236, 9.412], [8.208, 9.498, 10.544], [0.04, 3.086, 10.211], [10.016, 8.405, 7.614], [2.273, 7.023, 6.844], [2.165, 5.665, 5.946], [9.442, 6.352, 12.796], [5.89, 4.426, 8.31], [10.462, 2.546, 6.023], [2.137, 4.033, 8.015], [7.879, 7.685, 5.8], [5.309, 5.183, 10.707], [8.198, 4.75, 6.11], [9.816, 9.944, 7.114], [5.176, 10.099, 6.472], [4.969, 8.501, 6.694], [7.59, 0.715, 6.005], [7.132, 2.916, 11.093], [6.629, 5.942, 10.023], [8.616, 7.689, 7.238], [5.724, 3.705, 11.243], [0.619, 4.193, 11.222], [9.622, 8.695, 10.644], [2.608, 6.528, 8.369], [7.915, 3.682, 9.883], [9.007, 10.452, 5.788], [1.39, 5.265, 10.294], [3.924, 4.973, 9.925], [7.794, 0.357, 9.758], [2.72, 10.384, 11.758], [3.49, 7.952, 6.249], [4.043, 6.546, 13.102], [9.362, 7.495, 11.66], [9.199, 1.043, 9.441], [4.629, 10.009, 13.558], [8.546, 9.016, 5.037], [1.644, 3.43, 12.232], [6.987, 0.029, 8.389], [0.841, 7.789, 6.893], [8.214, 6.169, 5.267], [1.482, 3.083, 5.662], [2.618, 9.136, 9.487], [3.926, 9.394, 12.276], [6.249, 7.796, 5.956], [5.566, 3.624, 6.911], [2.526, 5.149, 9.162], [3.228, 7.93, 12.737], [1.336, 0.933, 9.566], [2.477, 4.132, 6.43], [10.492, 2.224, 7.606], [0.923, 3.971, 14.661], [4.804, 8.958, 10.947], [4.486, 0.289, 9.058], [5.045, 6.136, 11.958], [5.664, 2.043, 7.224], [4.088, 3.887, 6.283], [4.992, 8.235, 8.282], [1.758, 10.154, 10.463], [6.736, 4.058, 5.863], [8.015, 6.07, 13.547], [9.41, 3.754, 5.68], [4.163, 0.434, 21.676], [9.641, 0.453, 19.508], [2.75, 5.691, 22.161], [5.725, 7.439, 17.992], [3.032, 9.271, 20.017], [9.371, 2.192, 23.641], [9.373, 9.188, 23.642], [2.992, 5.651, 16.386], [1.635, 0.441, 21.876], [6.886, 3.942, 21.876], [1.313, 9.192, 23.688], [6.981, 5.764, 18.344], [10.667, 0.44, 23.268], [5.8, 4.027, 18.009], [2.176, 1.825, 16.269], [2.751, 9.19, 22.162], [5.518, 5.727, 19.831], [9.372, 5.692, 23.643], [10.808, 2.2, 19.812], [9.692, 3.916, 19.54], [8.283, 2.15, 19.942], [6.883, 9.232, 16.056], [8.26, 5.647, 20.019], [2.266, 9.481, 16.196], [4.344, 7.436, 19.556], [6.949, 2.218, 18.175], [9.414, 7.435, 21.684], [4.121, 9.188, 23.634], [9.415, 0.436, 21.685], [1.312, 2.192, 23.689], [1.922, 9.415, 18.215], [8.374, 3.912, 17.995], [1.89, 5.551, 18.119], [6.887, 0.443, 21.876], [4.162, 3.938, 21.678], [1.634, 3.941, 21.873], [5.414, 7.441, 23.263], [10.783, 5.75, 19.581], [8.003, 9.192, 22.169], [2.749, 2.192, 22.161], [8.265, 9.244, 19.99], [6.56, 2.191, 23.689], [3.007, 5.647, 19.955], [5.588, 2.206, 19.721], [10.771, 9.003, 19.381], [5.414, 0.44, 23.262], [10.667, 3.94, 23.267], [1.805, 2.211, 18.354], [3.04, 2.185, 20.059], [1.636, 7.44, 21.875], [6.888, 7.442, 21.878], [4.443, 3.95, 19.61], [5.414, 3.94, 23.262], [6.561, 5.69, 23.69], [5.79, 0.356, 17.979], [6.953, 9.121, 18.301], [8.316, 7.442, 18.085], [8.001, 2.192, 22.168], [4.12, 2.189, 23.632], [4.121, 5.692, 23.633], [1.314, 5.69, 23.688], [10.667, 7.44, 23.267], [3.147, 3.79, 18.071], [9.614, 7.382, 19.604], [4.164, 7.436, 21.676], [3.2, 0.518, 18.134], [2.785, 7.53, 18.177], [9.412, 3.939, 21.685], [8.002, 5.692, 22.17], [6.561, 9.193, 23.689], [4.514, 0.434, 19.642], [0.485, 6.58, 16.973], [6.483, 2.156, 16.137], [7.15, 5.619, 16.289], [5.017, 4.5, 15.667], [7.894, 3.054, 12.5], [7.197, 7.57, 14.815], [3.472, 3.035, 14.275], [9.064, 1.884, 13.599], [5.562, 9.14, 19.823], [8.317, 0.451, 17.954], [9.546, 5.029, 15.868], [0.406, 1.32, 15.416], [10.406, 6.762, 14.028], [0.56, 0.53, 17.976], [4.799, 6.738, 14.498], [8.181, 0.407, 15.649], [1.946, 7.386, 15.149], [0.568, 3.865, 17.872], [4.313, 0.597, 15.672]]}, "run_times": ["melt and quench of 2 cells with the learned potential PET-MAD, 64 runs (162 atoms): 2,187 to 12,971 s each on 4 vCPUs (AMD EPYC, Intel Xeon).", "r²SCAN relaxation, 117 runs (162 atoms): 395 to 4,771 s each on 16 vCPUs (AMD EPYC, Intel Xeon).", "HSE06 single point (162 atoms): 1,364 s on 16 vCPUs (AMD EPYC)."]}